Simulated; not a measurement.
{"formula": "Nb6NiRh", "space_group": "Pm-3", "property": "Bader charges", "method": {"name": "r²SCAN, with Bader's analysis of the density", "program": "our DFT code", "known_error": "In our tests on over 100 crystals, our DFT code's and VASP's mean charges of an element differed by 0.01 e in the median, and by about 0.3 e at most, in perchlorates, where our DFT code's match a calculation with all the electrons."}, "notes": ["A Bader charge is not an oxidation state: in a salt it's usually smaller, and in an alloy it also counts how the atoms share the space.", "Our own script averages the atoms' charges, and gives any maximum of the density on a bond between two like atoms of a non-metal or metalloid to those atoms.", "Electrons between the atoms, as in an electride, count as an atom's unless the density has a maximum there."], "structure": {"cell": {"a": 5.11}, "sites": [["Nb", "6f", 0.2493, 0, 0.5], ["Ni", "1a", 0, 0, 0], ["Rh", "1b", 0.5, 0.5, 0.5]], "relaxed_in": "r²SCAN", "starting_structure": "a calculated one, made by putting other elements into a structure from the Materials Project or the Crystallography Open Database and relaxing it with the learned potential PET-OMat"}, "values": {"mean_charges_e": {"Nb": 0.5, "Ni": -1.18, "Rh": -1.81}, "mean_basin_volumes_Å3": {"Nb": 16.0, "Ni": 16.7, "Rh": 20.9}}, "ground_state": {"method": "r²SCAN", "program": "our DFT code", "energy_above_hull_meV_per_atom": 33, "magnetic_order": "none"}, "run_times": {"this_property": ["Our DFT code, r²SCAN single point with Bader charges (8 atoms, 686 k-points): 19 s on 4 vCPUs (AMD EPYC)."]}}